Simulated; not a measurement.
{"property": "capture of carriers at a defect's level", "host": "4H-SiC", "formula": "SiC", "space_group": "P6_3mc", "defect": "vanadium (V, which isn't a vacancy) on a site of Si next to an interstitial C", "symbol": "V_Si–C_i", "level": "(+1/0)", "lies_on": "the quasi-cubic site of Si", "method": "Every value is calculated by DFT, and not measured, in our plane-wave PAW DFT code. Each is under its method's name: the screened hybrid HSE06; DD-r²SCAN, which is r²SCAN with a share of 1/ε∞ = 0.151 of unscreened exact exchange; the middle-range hybrid HISS; or plain r²SCAN, whose gap is too narrow. The cell has 160 sites, on r²SCAN's lattice, with a shifted 2×2×2 k-mesh and smooth cutoffs centred on 390 eV (HSE06, DD-r²SCAN, HISS and r²SCAN). Each charge's start came from a search of many sites, shapes and spins in r²SCAN and HSE06, on an earlier build. HSE06 relaxed those starts. To find two states that a downhill path joins, one charge's structure is then given the other charge and relaxed. Each method relaxed both states at those spins, and followed each along the line through the minima, with closed shells kept unpolarised. Lower electronic states were searched for at both minima's structures, and not at the other points. The points take a looser SCF tolerance than the default, which moved a test's energy by under 0.2 meV. Where the carrier leaves its orbital on the defect, the difference of the two curves is extended as a straight line. Levels have Kumagai and Oba's correction (Phys. Rev. B 89, 195205), and count from that method's own band edges. The ions beyond the cell are added, as a second vibration that a point charge displaces, to the relaxation energies, Huang–Rhys factors, light, barriers and cross-sections. Cross-sections follow Alkauskas, Yan and Van de Walle (Phys. Rev. B 90, 075202), on each method's anharmonic curves. All take HSE06's electron–phonon coupling with the bands within 26 meV of the edge, uncorrected for the cell's charge, and a point charge's Sommerfeld factor at HSE06's harmonic mean mass. That analysis is by our own code. There is no spin–orbit coupling, dispersion term, vibrational entropy or narrowing of the gap by vibrations.", "lab_check": {"result": "This kind missed most of the marks that were set before it was compared with measurements. Only its levels passed. The figures are HSE06's, mostly for Si, Ge and GaN, and no gate oxide or silicon nitride was checked.", "levels": "Passed in HSE06 and DD-r²SCAN, and missed in the other two. 55 of 57 were found, and missed by 0.13 eV on average (10% of the gap), and by up to 0.67. DD-r²SCAN's missed by 0.13, HISS's by 0.18 and r²SCAN's by 0.28. Differences within a host missed by 0.14 eV, which is 90% of their mean size, though those over 0.2 eV had the right sign in 93% of pairs. The only three in oxides (Ga₂O₃ and ZnO) were all about 0.4 eV too shallow (34 to 71% of their depth). HSE06's gaps of GaN and AlN are 8% too narrow, and the other hybrids' 5 to 16% too wide. Oxides' gaps may be further off.", "relaxation_energies": "Missed. 20 were too large by 0.17 eV on average (53% of the measured mean), as an offset and not a factor, and the other hybrids' were larger still. In GaN about 0.07 eV of that comes from how the measured ones are defined. Changes within a host were good to 28%, and those over 0.1 eV had the right sign in 96% of pairs. Ten phonon energies were 37% too low, largely as they leave out the ions beyond the cell.", "light": "Missed. All 16 energies were too low, by 0.45 eV on average (17%; DD-r²SCAN's missed by 12% and HISS's by 11%) and by up to 1.3 in ZnO, though changes over 0.2 eV within a host all had the right sign. Ten widths in GaN were within 11% on average, but their order was unreliable.", "cross_sections": "Missed badly. 30 of 44 got a value. The 16 that release under three times their relaxation energy were off by a median factor of 10, and by up to 10⁵. The other 14 were off by a median factor of about 6,000, and by up to 10¹⁰ or more, nearly all too low, as were all 7 at attractive centres.", "barriers": "Missed. The cross-sections' own had a value for only 11, which missed by 0.02 eV on average, or as much as their size. Of the 16 classical barriers on the curves, 8 were under 0.1 eV, and the rest were 0.12 to 2.3 eV. So a high barrier or a small cross-section here doesn't show that the real capture is slow."}, "known_error": "A random sample, of 69 levels of 25 defects, was repeated in HSE06 in a cell about twice as large, at one k-point. In gaps over 2 eV the levels moved by 0.3% of the gap on average, the relaxation energies by 1.5% of their mean and the barriers by 5% of theirs. In narrower gaps those were 1.3%, 7% and 27%, the last mostly in a few cases. Cross-sections typically moved under twofold, but at worst by over 10⁵ (in Ge). By the later, fuller set of those repeats, about one in nine distances between the minima, and one in seven Huang–Rhys factors, moved by 10% or more. Searching 26 crossings in all coordinates changed their barriers by about 20% of their mean, and lowered 5 by over 0.1 eV. In a small cell, VASP's HSE06 repeated 172 sums of the two relaxation energies to 0.3% of their mean in the wider gaps, and to 0.5% in the narrower. In one more it ended in another electronic state, and was 55% higher. A barrier that rests on an extended curve is rough. Searching 61 defects again, with three times the random moves, found a lower state at 7 of their 183 stable charges (4%).", "definitions": "Q is the mass-weighted distance along the straight line from the higher charge's minimum (x = 0) to the lower's (x = 1). A charge's relaxation energy is its energy at the other's structure above its own minimum. Its phonon energy is from the cell's curvature along Q about that minimum, and its Huang–Rhys factor counts the phonons in its relaxation. A barrier on the curves is the least classical energy at which the two states meet, with the carrier at its band's edge. Tunnelling or a crossing off the line can make a real activation energy far lower, and a repulsive centre's field adds to it. Marcus's is (released − λ)²/4λ, for the mean relaxation energy λ, where the two are within twofold. A capture is inverted if it releases more than the final charge's relaxation energy. Light's energies are vertical ones, between the level and that band's edge. They're given where they lie in the gap and both charges keep the carrier on the defect, and don't show that it glows. A width is at half height, for a Gaussian. It takes one vibration along the line for all those in the cell, and so is narrower than they would give wherever soft and stiff ones both take part. A cross-section is for direct capture by many phonons alone, into one final structure, and is the coefficient over √(3kT/m), with the density-of-states mass. It leaves out capture through excited or hydrogen-like states, other vibrations, Auger capture and light, so a real one can be far larger. The carrier is taken to be in its band, though many oxides trap holes by themselves. A host's atom between the sites, with an empty site beside it, has sometimes just swung aside by about 1 Å, with its bonds whole. A small v is a vacancy.", "notes_with_values_in_HSE06_unless_they_name_another_method": ["Some of these results are doubtful; see the notes after them."], "band_gap_eV": {"HSE06": 3.14, "DD-r²SCAN": 3.5, "HISS": 3.68, "r²SCAN": 2.61}, "level_above_valence_band_eV": {"HSE06": 1.42, "DD-r²SCAN": 1.58, "HISS": 1.69, "r²SCAN": 1.08}, "distance_between_the_minima_u½Å": {"HSE06": 1.09, "DD-r²SCAN": 1.08, "HISS": 1.12, "r²SCAN": 1.04}, "longest_move_of_an_atom_Å": {"HSE06": 0.12, "DD-r²SCAN": 0.12, "HISS": 0.11, "r²SCAN": 0.12}, "part_of_each_relaxation_energy_from_ions_beyond_the_cell_eV": 0.09, "states": [{"charge": 1, "net_spin_μB": 2, "structure_in_HSE06": "One V lies 0.84 Å from a 4-fold site of Si, with 5 C at 1.74 to 2.24 Å and 3 Si at 2.58 Å. One C lies 0.91 Å from a 4-fold site of Si, with 1 C at 1.32 Å and 1 V at 1.74 Å. Those two atoms are 1.74 Å apart.", "relaxation_energy_eV": {"HSE06": 0.53, "DD-r²SCAN": 0.53, "HISS": 0.59, "r²SCAN": 0.47}, "phonon_energy_meV": {"HSE06": 55, "DD-r²SCAN": 56, "HISS": 56, "r²SCAN": 54}, "Huang_Rhys_factor": {"HSE06": 8.7, "DD-r²SCAN": 8.6, "HISS": 9.6, "r²SCAN": 7.8}}, {"charge": 0, "net_spin_μB": 1, "structure_in_HSE06": "One V lies 0.73 Å from a 4-fold site of Si, with 5 C at 1.67 to 2.37 Å and 1 Si at 2.62 Å. One C lies 0.94 Å from a 4-fold site of Si, with 1 C at 1.35 Å and 1 V at 1.67 Å. Those two atoms are 1.67 Å apart.", "relaxation_energy_eV": {"HSE06": 0.53, "DD-r²SCAN": 0.52, "HISS": 0.55, "r²SCAN": 0.47}, "phonon_energy_meV": {"HSE06": 56, "DD-r²SCAN": 57, "HISS": 58, "r²SCAN": 55}, "Huang_Rhys_factor": {"HSE06": 8.5, "DD-r²SCAN": 8.3, "HISS": 8.7, "r²SCAN": 7.7}}], "electron_capture": {"reaction": "V_Si–C_i(+1) + e⁻ → V_Si–C_i(0)", "centre": "attractive", "energy_released_eV": {"HSE06": 1.72, "DD-r²SCAN": 1.92, "HISS": 1.99, "r²SCAN": 1.53}, "barrier_rests_on_an_extended_curve_in": "HSE06, DD-r²SCAN, HISS and r²SCAN", "Marcus's_barrier_eV": {"HSE06": 0.67, "DD-r²SCAN": 0.93, "HISS": 0.89, "r²SCAN": 0.59}, "emitted_light_eV": {"HSE06": 1.19, "DD-r²SCAN": 1.4, "HISS": 1.44, "r²SCAN": 1.06}, "its_width_at_0_K_eV": {"HSE06": 0.43, "DD-r²SCAN": 0.43, "HISS": 0.44, "r²SCAN": 0.42}, "absorbed_light_that_frees_the_carrier_eV": {"HSE06": 2.24, "DD-r²SCAN": 2.45, "HISS": 2.58, "r²SCAN": 2.0}, "doubts_on_the_cross_section": "In HSE06 the capture releases over three times its relaxation energy, where one vibration gives far too little, and other routes usually take over. An attractive centre often captures much faster through its hydrogen-like states.", "direct_multiphonon_cross_section_at_300_K_cm²": {"HSE06": 9.4e-19, "DD-r²SCAN": 2.6e-20, "HISS": 1.9e-20, "r²SCAN": 4e-18}, "its_range_among_the_hybrids_in_decades": 1.7, "in_HSE06": {"coupling_eV_per_u½Å": 0.042, "coupling_taken_at": "V_Si–C_i(0)", "Sommerfeld_factor_at_300_K": 9.5, "coefficient_at_300_K_cm³_per_s": 1.9e-11, "cross_section_cm²": {"150 K": 7.5e-19, "450 K": 2.2e-18}, "its_activation_energy_near_300_K_eV": 0.04}}, "hole_capture": {"reaction": "V_Si–C_i(0) + h⁺ → V_Si–C_i(+1)", "centre": "neutral", "energy_released_eV": {"HSE06": 1.42, "DD-r²SCAN": 1.58, "HISS": 1.69, "r²SCAN": 1.08}, "barrier_rests_on_an_extended_curve_in": "r²SCAN", "Marcus's_barrier_eV": {"HSE06": 0.38, "DD-r²SCAN": 0.53, "HISS": 0.55, "r²SCAN": 0.19}, "emitted_light_eV": {"HSE06": 0.9, "DD-r²SCAN": 1.05, "HISS": 1.1, "r²SCAN": 0.61}, "its_width_at_0_K_eV": {"HSE06": 0.44, "DD-r²SCAN": 0.44, "HISS": 0.47, "r²SCAN": 0.42}, "absorbed_light_that_frees_the_carrier_eV": {"HSE06": 1.95, "DD-r²SCAN": 2.1, "HISS": 2.24, "r²SCAN": 1.55}, "doubts_on_the_cross_section": "The coupling is that of one of several orbitals of nearly the same energy, so the carrier's own may differ.", "direct_multiphonon_cross_section_at_300_K_cm²": {"HSE06": 1.3e-18, "DD-r²SCAN": 1.8e-19, "HISS": 1.9e-19, "r²SCAN": 2.7e-17}, "its_range_among_the_hybrids_in_decades": 0.9, "in_HSE06": {"coupling_eV_per_u½Å": 0.014, "coupling_taken_at": "V_Si–C_i(+1)", "Sommerfeld_factor_at_300_K": 1.0, "coefficient_at_300_K_cm³_per_s": 1.2e-11, "cross_section_cm²": {"150 K": 1.1e-18, "450 K": 2.4e-18}, "its_activation_energy_near_300_K_eV": 0.03}}, "agreement_between_methods": {"the_level_lies": {"in the gap's lower half": "HSE06, DD-r²SCAN, HISS and r²SCAN"}, "the_lower_barrier_on_the_curves_is": {"the hole's": "HSE06, DD-r²SCAN, HISS and r²SCAN"}, "the_electron's_capture_is": {"inverted": "HSE06, DD-r²SCAN, HISS and r²SCAN"}, "the_hole's_capture_is": {"inverted": "HSE06, DD-r²SCAN, HISS and r²SCAN"}, "range_of_λ_among_the_hybrids_as_percent_of_its_mean": 8}, "atoms_in_HSE06": {"orbital_that_takes_the_carrier": "By Löwdin's projections at x = 0.5 and one k-point, which can make like atoms differ, it has 32% on V1 (mostly d), 26% on C1 (mostly p), 6% on C2 (mostly p), 6% on C4 (mostly p) and 6% on C3 (mostly p), and 2% on the half of the atoms that is furthest from the defect.", "bonds_and_near_distances_that_change_most_Å_from_+1_to_0": ["C6–V1 2.244 → 2.365", "Si3–V1 2.585 → 2.657", "Si4–V1 2.585 → 2.657", "V1–C1 1.744 → 1.673", "C2–Si1 1.916 → 1.868", "C2–Si2 1.916 → 1.868"], "columns": "atom | place at x = 0, in Å from the defect's middle | move to x = 1, in Å | moments at x = 0 and 1, in μB | Bader charges likewise", "nearest_atoms": ["V1 | 0.00 0.00 -0.87 | -0.02 -0.01 0.10 | 0.94 0.50 | 1.56 1.54", "C1 | 0.00 0.00 0.87 | -0.10 -0.06 0.03 | 0.30 0.15 | -0.47 -0.58", "C2 | 0.00 0.00 2.19 | -0.03 -0.01 0.06 | 0.09 0.04 | -1.68 -1.92", "C3 | 0.00 1.97 -0.76 | 0.01 0.01 -0.04 | 0.07 0.01 | -2.52 -2.63", "C4 | 1.71 -0.98 -0.76 | 0.02 0.01 -0.04 | 0.07 0.01 | -2.52 -2.62", "C5 | -1.71 -0.98 -0.76 | -0.02 -0.01 -0.01 | 0.07 0.07 | -2.52 -2.56", "C6 | 0.00 0.00 -3.12 | 0.01 0.00 -0.02 | 0.02 0.01 | -2.76 -2.79", "Si1 | -1.62 0.94 2.58 | 0.03 -0.01 0.01 | 0.03 0.01 | 2.86 2.87", "Si2 | 0.00 -1.88 2.58 | 0.01 0.03 0.01 | 0.03 0.01 | 2.86 2.87", "Si3 | 0.00 1.90 -2.62 | 0.01 -0.01 -0.01 | 0.03 0.01 | 2.84 2.86", "Si4 | 1.65 -0.95 -2.62 | -0.01 0.01 -0.01 | 0.03 0.01 | 2.84 2.86"]}, "curves_in_HSE06": {"columns": "x | Q in u½Å | the cell's energy in eV above its own minimum, of V_Si–C_i(+1) | of V_Si–C_i(0). Brackets mark a point that the curve leaves out, as one charge's electrons are changing their state there or before it, and a dash one that wasn't obtained.", "points": ["-2.64 | -2.88 | 2.593 | –", "-1.89 | -2.06 | 1.382 | –", "-1.20 | -1.31 | 0.585 | –", "-0.57 | -0.62 | 0.135 | (0.873)", "0.00 | 0.00 | 0.000 | 0.437", "0.25 | 0.27 | 0.027 | 0.249", "0.50 | 0.55 | 0.108 | 0.112", "0.75 | 0.82 | 0.245 | 0.028", "1.00 | 1.09 | 0.437 | 0.000", "1.56 | 1.70 | 1.061 | 0.142", "2.15 | 2.34 | 2.000 | 0.599", "2.76 | 3.01 | (3.080) | 1.395", "3.41 | 3.72 | – | 2.590"]}, "host_crystal": {"primitive_cell_Å": ["3.0779 0.0000 0.0000", "-1.5390 2.6655 0.0000", "0.0000 0.0000 10.0772"], "supercell_matrix": [[0, 4, 0], [2, -1, -1], [-5, -2, 0]], "nearest_image_Å": 12.3, "means_over_directions_in_r²SCAN": {"optical_permittivity": 6.64, "static_permittivity": 10.0, "mean_longitudinal_optical_phonon_meV": 121}, "masses_of_one_band_and_valley_in_HSE06": {"electron": {"density_of_states": 0.35, "harmonic_mean": 0.34}, "hole": {"density_of_states": 1.6, "harmonic_mean": 0.68}}}, "notes_on_the_results": {"notes_with_values_in_HSE06_unless_they_name_another_method": ["In the search for starts V_Si–C_i(+1) had another spin within 0.1 eV, so its spin is undecided.", "This V_Si–C_i(0) lies 0.18 eV above the lowest that was found at that charge, and so is metastable. The level between the two charges' lowest states is at 1.25 eV from the valence band's edge."]}, "run_times": ["HSE06 relaxation and search for lower electronic states in our DFT code, 4 runs (161 atoms): 25 to 60 s each on one H100.", "HSE06 in our DFT code: both charges' relaxations, the points of both curves, and the searches for lower electronic states (161 atoms): 284 s on one H100.", "HSE06 relaxation of the perfect supercell, and band edges in the primitive cell, in our DFT code (160 atoms): 12 s on one H200.", "HSE06 electron–phonon couplings with the band edges in our DFT code (161 atoms): 131 s on one H100.", "DD-r²SCAN in our DFT code: both charges' relaxations, the points of both curves, and the searches for lower electronic states (161 atoms): 299 s on one H100.", "DD-r²SCAN relaxation of the perfect supercell, and band edges in the primitive cell, in our DFT code (160 atoms): 15 s on one H100.", "HISS in our DFT code: both charges' relaxations, the points of both curves, and the searches for lower electronic states (161 atoms): 355 s on one H100.", "HISS relaxation of the perfect supercell, and band edges in the primitive cell, in our DFT code (160 atoms): 33 s on one H200.", "r²SCAN in our DFT code: both charges' relaxations, the points of both curves, and the searches for lower electronic states (161 atoms): 1,180 s on 32 vCPUs (Intel Xeon 6975P-C).", "r²SCAN relaxation of the perfect supercell, and band edges in the primitive cell, in our DFT code (160 atoms): 17 s on 32 vCPUs (AMD EPYC)."]}